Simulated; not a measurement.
{"formula": "Hf6PtAl2", "space_group": "P-62m", "property": "electric field gradients and quadrupole couplings", "method": {"name": "r²SCAN", "program": "dft", "known_error": "These runs use's own PAW data, which differ from the ground state's."}, "notes": ["The gradients are for atoms at rest. Vzz is the tensor's principal value of largest size. A coupling is the size of eQVzz/h, for the isotope's tabulated quadrupole moment Q (Stone, IAEA, INDC(NDS)-0833, 2021). A site's number counts its element's sites in the structure's order.", "Spin–orbit coupling is left out, which can move the gradients at and beside Hf and Pt. In our tests it moved some heavy elements' by next to nothing, and Bi's in Bi₂Se₃ by over half.", "We haven't compared a gradient at Pt with measurement, so the known error doesn't cover it."], "caution": "Some of these results are doubtful; see the notes after them.", "values": {"sites": {"Hf1": {"Vzz_1e21_V_per_m2": -19.7, "asymmetry": 0.67, "isotope": "177Hf", "quadrupole_coupling_size_MHz": 1604, "highest_NQR_line_MHz": 327}, "Hf2": {"Vzz_1e21_V_per_m2": -8.64, "asymmetry": 0.97, "isotope": "177Hf", "quadrupole_coupling_size_MHz": 704, "highest_NQR_line_MHz": 136}, "Pt": {"Vzz_1e21_V_per_m2": 52.1, "asymmetry": 0.0, "Vzz_axis": "along c"}, "Al": {"Vzz_1e21_V_per_m2": 3.38, "asymmetry": 0.0, "isotope": "27Al", "quadrupole_coupling_size_MHz": 12.0, "highest_NQR_line_MHz": 3.6}}}, "structure": {"cell": {"a": 7.919, "c": 3.34}, "sites": [["Hf", "3f", 0.3988, 0, 0], ["Hf", "3g", 0.7331, 0, 0.5], ["Pt", "1a", 0, 0, 0], ["Al", "2d", "1/3", "2/3", 0.5]], "relaxed_in": "r²SCAN", "starting_structure": "a calculated one from the Materials Project"}, "ground_state": {"method": "r²SCAN", "program": "dft", "energy_above_hull_meV_per_atom": 0, "magnetic_order": "none"}, "notes_on_the_results": {"notes": ["By Löwdin's projections in the DFT code, Pt's d orbitals hold 8.78 electrons, and dxy + dx²−y² − (dxz + dyz)/2 − dz² is −0.04, with z along the axis of Vzz. These counts move charge from anions to cations, so they compare only between sites with like neighbours, and to about 0.03 electron. A positive imbalance makes Vzz more positive, but uneven p orbitals, which aren't counted, often outweigh it.", "The gradient at Pt is what is left of large parts that cancel.", "At Hf1, Hf2 and Al, a coarser mesh of k-points may change the gradient by up to a quarter, or by 0.04 × 10²¹ V/m² where it is small.", "Where the asymmetry is near 1, Vzz's sign and axis say little."]}, "run_times": {"this_property": ["r²SCAN single point with electric field gradients (9 atoms, 2,904 k-points): 5.5 min on 4 vCPUs (Intel Xeon).", "r²SCAN single point with electric field gradients on a coarser k-mesh as a check (9 atoms, 1,216 k-points): 90 s on 4 vCPUs (Intel Xeon).", "r²SCAN single point (9 atoms, 735 k-points): 49 s on 4 vCPUs (AMD EPYC).", "Together these used 31 vCPU-minutes."]}}